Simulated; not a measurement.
{"formula": "CrGe2F6", "space_group": "C2/c", "property": "magnetic ground state among collinear orders", "method": {"name": "r²SCAN+U+rVV10 (U = 1 eV on Cr)", "program": "dft", "known_error": "On oxides and halides with a U in our tests, it told rightly whether a magnet has a net moment or is an antiferromagnet in 158 of 184, missed measured ordered moments by 0.3 μB on average, and gave an order to 10 of 11 that really have none. Its competing phases and elements may have used any of our builds. Put on one zero, their energies agreed within 0.13 meV per atom in nine of ten, but about one magnetic run in fifty ended in another state."}, "notes": ["The moments are spins alone, and a site's is that within a sphere whose radius is about 0.4 of its atom's shortest bond.", "In our tests on five chlorides and bromides, the gap in r²SCAN with a U was up to 1.5 eV too narrow. We have tested no fluoride, whose gap may be several eV too narrow."], "caution": "Some of these results are doubtful; see the notes after them.", "values": {"magnetic_order": "antiferromagnetic", "kind_of_order_is_decided_in_this_method": true, "net_moment_μB_per_formula_unit": 0.0, "site_moments_μB": {"Cr": [3.13, -3.13]}, "list_of_orders": [{"order": "the ground state's order (spins opposed in all of the Cr–Cr pairs at 3.24 Å, all at 5.79 Å and none at 7.11 Å)", "energy_meV_per_magnetic_atom": -1.0}, {"order": "spins opposed in all of the Cr–Cr pairs at 3.24 Å, half at 5.79 Å and half at 7.11 Å", "energy_meV_per_magnetic_atom": -0.9}, {"order": "spins opposed in all of the Cr–Cr pairs at 3.24 Å, none at 5.79 Å and all at 7.11 Å", "energy_meV_per_magnetic_atom": -0.8}, {"order": "spins opposed in half of the Cr–Cr pairs at 3.24 Å, all at 5.79 Å and half at 7.11 Å", "energy_meV_per_magnetic_atom": -0.6}, {"order": "parallel spins", "energy_meV_per_magnetic_atom": 0}]}, "structure": {"cell": {"a": 9.329, "b": 10.723, "c": 5.35, "beta": 108.26}, "sites": [["Cr", "4e", 0, 0.0852, 0.25], ["Ge", "8f", 0.1483, 0.3738, 0.1315], ["F", "8f", 0.1173, 0.3457, 0.4515], ["F", "8f", 0.1267, 0.0712, 0.6209], ["F", "8f", 0.1467, 0.1998, 0.1011]], "relaxed_in": "r²SCAN+U+rVV10 (U = 1 eV on Cr)", "starting_structure": "a calculated one from the Alexandria database"}, "ground_state": {"method": "r²SCAN+U+rVV10", "program": "dft", "energy_above_hull_meV_per_atom": 176}, "notes_on_the_results": {"notes": ["By their coarse meshes of k-points, the list's energies can be several meV off.", "The crystal's relaxation moved far from the starting structure.", "Another structure of this formula, one from Alexandria in space group P-1, lies 45 meV per atom below the crystal.", "Spins are opposed in all of the Cr–Cr pairs at 3.24 Å. The spins form alternating (001) layers, 2.5 Å apart.", "This is the lowest state found from 15 collinear starts. The list's distances and energies, per Cr, are from rougher runs with fewer k-points, on the structure relaxed from parallel spins. With the full k-points, and relaxed only where that promised a gain, this state lies 1.0 meV per Cr below parallel spins. Relaxing this order promised next to no gain, so its structure is the one to which the parallel start relaxed. The list leaves out further states, from −0.5 up.", "The electrons with a U may settle in several states, and this is the lowest that a search found in this cell."]}}